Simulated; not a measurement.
{"formula": "HgZnSe2", "space_group": "P-4m2", "property": "piezoelectric response", "method": {"name": "r²SCAN+rVV10, from the Berry phases and stresses of strained cells, the Born charges and the vibrations at Γ, at 0 K, with the response to a field in r²SCAN", "program": "dft", "known_error": "In our tests of r²SCAN on three crystals like wurtzite, d₃₃ was 2 to 20% from the measured one, and a soft crystal's coefficients, or those whose electrons' and atoms' parts largely cancel, can be much further off."}, "notes": ["The coefficients are the independent ones of one domain, in Voigt's notation, with x along a and y in the plane of a and b. e is for a held strain, and d for a free crystal. Both change sign in the inverted crystal.", "The values leave out spin–orbit coupling."], "caution": "Some of these results are doubtful; see the notes after them.", "values": {"largest_longitudinal_e_C_per_m2": 0.47, "largest_longitudinal_d_pC_per_N": 9.2, "largest_shear_d_pC_per_N": 20.5, "size_of_hydrostatic_d_pC_per_N": 0.0, "largest_longitudinal_g_mV_m_per_N": 57.5, "largest_thickness_coupling_k2_percent": null, "largest_shear_thickness_coupling_k2_percent": null, "largest_clamped_film_e31f_C_per_m2": 0.55, "largest_harvesting_figure_GPa": null, "e_C_per_m2": {"e15": -0.51, "e31": -0.19}, "d_pC_per_N": {"d15": -20.5, "d31": -3.4}, "elastic_constants_GPa": {"C11": 91.5, "C12": 35.1, "C13": 53.2, "C33": 77.8, "C44": 25.1, "C66": 11.2}}, "structure": {"cell": {"a": 4.135, "c": 5.965}, "sites": [["Hg", "1a", 0, 0, 0], ["Zn", "1c", 0.5, 0.5, 0.5], ["Se", "2g", 0, 0.5, 0.2772]], "relaxed_in": "r²SCAN+rVV10", "starting_structure": "a calculated one from the Open Quantum Materials Database"}, "ground_state": {"method": "r²SCAN+rVV10", "program": "dft", "energy_above_hull_meV_per_atom": 27, "magnetic_order": "none"}, "notes_on_the_results": {"notes": ["The longitudinal e is largest in size along (x, y, z) = (0.82, 0.00, 0.58), at −0.47 C/m². Of that, +1.00 comes from the electrons with the atoms held, and −1.47 from the atoms' shifts.", "The coupling k² of a plate's longitudinal thickness vibration is too unsure to count as a result, since a strain or a vibration is so soft that a small error in its stiffness would change it by more than a quarter. A shear thickness vibration's k² is too unsure to count as a result, since a small error in the forces would change it by more than a quarter.", "In a film that its substrate holds in the plane, the transverse coefficient e₃₁,f, which is the charge on its faces for a stretch in the plane, is up to 0.55 C/m² in size, with the film's normal along (x, y, z) = (0.79, 0.00, 0.61). With that normal, e₃₁,f is +0.55 C/m² for a stretch along (x, y, z) = (−0.61, 0.00, 0.79), against +0.35 for one across that. Of the +0.55, −0.99 comes from the electrons with the atoms held, and +1.54 from the atoms' shifts. Its square over the permittivity is too unsure to count as a result, since a small error in the forces would change that by more than a quarter.", "In size, the largest longitudinal d is 9.2 pC/N, along (x, y, z) = (0.82, 0.00, 0.58). The largest voltage coefficient g of a plate with electrodes on its faces, which is d over the free crystal's permittivity, both along its normal, is 57.5 mV m/N, along (x, y, z) = (0.78, 0.00, 0.63). The largest shear coefficient of any cut is 20.5 pC/N in size, with the field along a, and the shear in a plane that contains the field. The crystal isn't polar, so an equal pressure on all sides gives no polarisation.", "Those oversensitive figures came out as follows: the longitudinal k² 1.5%, the shear k² 5.8% and e₃₁,f²/ε 2.0 GPa.", "The remaining notes are on the crystal's structure and ground state.", "Another structure of this formula, one from Alexandria in space group I-42d, lies 11 meV per atom below the crystal.", "In r²SCAN+rVV10, a gap as narrow as this crystal's is often half the real one, or less."]}, "run_times": {"this_property": ["r²SCAN+rVV10 finite-difference Γ-point phonons with their ground state, 2 runs (4 atoms): 26 s (392 k-points) and 57 s (1,372 k-points) on 16 vCPUs (AMD EPYC).", "r²SCAN DFPT permittivity and Born charges with their ground state (4 atoms, 392 k-points, further k-points of its own for the field's response): 52 s on 4 vCPUs (AMD EPYC).", "r²SCAN+rVV10 single point with Berry-phase polarisation, 5 runs (4 atoms, 968 k-points): 13 to 32 s each on 4 vCPUs, summing to 1.9 min.", "Together these used 33 vCPU-minutes."]}}